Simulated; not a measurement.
{"formula": "AgIn(SeO4)2", "space_group": "C2/m", "property": "electronic permittivity and Born charges", "method": {"name": "HSE06 perturbation theory, with the ions held, on the structure from r²SCAN", "program": "dft", "known_error": "In our tests of HSE06 on 19 crystals without moments, the electronic permittivity was typically 2% from the measured one, and at worst 35% too low."}, "notes": ["The indices and the reflectance, at normal incidence, hold well below the gap and above the vibrations, and the polarisability is by Clausius and Mossotti's relation. A single permittivity is a mean over directions, and the single index and the reflectance follow from the mean electronic permittivity. The principal indices are listed lowest first, and the birefringence is their spread.", "Tensors have x along a and y in the plane of a and b, and a Born tensor is that of the atom at its site's listed position, with a row for each direction of the field. An element's sites are numbered in the structure's order.", "The structure's stability wasn't tested in HSE06.", "The remaining notes are on the crystal's structure and ground state.", "r²SCAN puts Cu's and Ag's filled d levels too high, so such a compound's gap is typically 0.8 to 1.5 eV too narrow, and can close."], "caution": "Some of these results are doubtful; see the notes after them.", "values": {"electronic_permittivity": 3.05, "refractive_index": 1.75, "principal_refractive_indices": [1.714, 1.759, 1.766], "birefringence": 0.051, "reflectance_below_the_gap": 0.074, "electronic_polarisability_Å3_per_formula_unit": 17.0, "electronic_permittivity_tensor": [[3.06, 0, 0.08], [0, 3.09, 0], [0.08, 0, 2.99]], "born_charges_e": [{"site": "Ag", "mean": 1.43, "tensor": [[1.42, 0, -0.09], [0, 1.31, 0], [0.25, 0, 1.56]]}, {"site": "In", "mean": 3.69, "tensor": [[3.72, 0, 0.81], [0, 4.02, 0], [-0.61, 0, 3.34]]}, {"site": "Se", "mean": 3.56, "tensor": [[3.49, 0, -0.25], [0, 3.96, 0], [0.19, 0, 3.22]]}, {"site": "O1", "mean": -1.57, "tensor": [[-2.14, 0, 0.73], [0, -1.03, 0], [0.69, 0, -1.53]]}, {"site": "O2", "mean": -1.2, "tensor": [[-1.28, 0, -0.33], [0, -0.93, 0], [-0.37, 0, -1.41]]}, {"site": "O3", "mean": -1.67, "tensor": [[-1.32, -0.78, -0.25], [-0.72, -2.33, -0.32], [-0.17, -0.34, -1.37]]}]}, "structure": {"cell": {"a": 8.428, "b": 5.609, "c": 7.409, "beta": 89.22}, "sites": [["Ag", "2a", 0, 0, 0], ["In", "2c", 0, 0, 0.5], ["Se", "4i", 0.3625, 0, 0.2715], ["O", "4i", 0.2494, 0, 0.4555], ["O", "4i", 0.273, 0, 0.0809], ["O", "8j", 0.021, 0.2602, 0.715]], "relaxed_in": "r²SCAN", "starting_structure": "a calculated one, made by putting other elements into a structure from the Materials Project or the Crystallography Open Database and relaxing it with the learned potential PET-OMat"}, "ground_state": {"method": "r²SCAN", "program": "dft", "energy_above_hull_meV_per_atom": 1, "magnetic_order": "none"}, "notes_on_the_results": {"notes": ["Where the gap without exact exchange is narrow or closed, as it is here, HSE06's electronic permittivity can be far off."]}, "run_times": {"this_property": ["HSE06 single point (12 atoms, 30 k-points): 6 s on 16 vCPUs (AMD EPYC).", "HSE06 DFPT permittivity and Born charges with their ground state (12 atoms, 30 k-points, further k-points of its own for the field's response): 31 s on 16 vCPUs (AMD EPYC).", "Together these used 9.9 vCPU-minutes."]}}